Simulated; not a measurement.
{"material": "Ir(001) on CaZrO₃(001) (orthorhombic perovskite structure)", "family": "metal films on oxides and halides", "design": {"metal": "Ir(001)", "substrate": "CaZrO3(001)"}, "interface": "Ir(001) on CaZrO₃(001) (orthorhombic perovskite structure)", "metal_structure": "fcc", "model": "A clean film on a clean face, at 0 K. It is strained to a common cell with at least six of its atoms to a layer, and never to a smaller one or a multiple of that, even where the two lattices match, so it usually meets the face at many different sites. The work of adhesion is the work to part them, or twice the metal's surface energy if that is less. The contact angle follows from it by the Young–Dupré equation.", "method": "r²SCAN+rVV10 with PAW at 450 eV, in the DFT code. The learned potential PET-MAD searched for the face's reconstruction and the film's placing, and DFT relaxed the lowest that it found, with the ceramic's lower half held and the film's outer layers rigid. There is no dipole correction. Each material's crystal and surface energy, and an insulator's band edges, were calculated once beforehand, and aren't among this design's timed runs.", "check_against_measurements": {"summary": "The work of adhesion was compared with published wetting, mostly read at second hand (Harding 1970, Ogino 1973, Li 1992, Gladkikh 2015, and others). Nearly all is of liquid drops, whose works were divided by 0.78, the median ratio of the liquids' measured tensions to the calculated surface energies. On 46 pairs, changes were 0.73 J/m² off, against 0.84 for predicting none, but changes of substrate alone were no better than predicting none, and Fe, Co and Ni on silica came out about 1 J/m² too low. So the least change is supported only for a change of metal. A single contact angle, fitted to all pairs, does better, at 0.60. Pairs that reacted in the laboratory were left out, though some are allowed here, such as Ti on MgO. The angle was not scored, and the height and the barrier are unchecked. Three pairs that were found later, on Y₂O₃ and BaTiO₃, were missed by 0.4 to 0.6 J/m², and leave those figures nearly as they are. Only 16 of the listed crystals were compared, so the rest are unchecked, as are films of Sb, Bi and compounds.", "properties": {"work of adhesion": {"bar": "missed, with an error in a change of 0.73 J/m² where at most 0.45 was allowed, and 73% of signs right where 80% were needed", "least_change_taken_as_resolved": "0.8 J/m²"}}, "failed": {"a work of adhesion's change between two substrates": "an error in a change of 0.68 J/m², against a bar of 0.45 and 0.60 for predicting no change"}}, "work_of_adhesion_J_per_m2": 2.1, "work_to_part_J_per_m2": 2.1, "work_to_part_before_sides_relax_J_per_m2": 2.78, "work_to_part_by_PET_MAD_J_per_m2": 1.41, "given_back_as_sides_relax_J_per_m2": {"film": 0.12, "ceramic": 0.55}, "contact_angle_degrees": 114, "metal_surface_energy_J_per_m2": 3.55, "ceramic_surface_energy_mean_of_both_faces_J_per_m2": 1.5, "first_layer_above_highest_ceramic_atom_angstrom": 2.02, "first_layer_to_nearest_ceramic_atom": {"Ir–O": {"least_angstrom": 2.01, "mean_angstrom": 2.7, "film_atoms": 6, "film_atoms_near_the_least": 3, "near_means_within_angstrom": 0.35}, "Ir–Ca": {"least_angstrom": 2.99, "mean_angstrom": 3.28, "film_atoms": 6, "film_atoms_near_the_least": 4, "near_means_within_angstrom": 0.35}, "Ir–Zr": {"least_angstrom": 2.95, "mean_angstrom": 3.34, "film_atoms": 6, "film_atoms_near_the_least": 2, "near_means_within_angstrom": 0.35}}, "in_the_top_angstrom_of_a_cell_of_the_bare_face": "4 O, 2 Ca and 2 Zr", "area_angstrom2": 46.0, "film_principal_strains": [0.0614, -0.0176], "angle_as_laid_between_film_shortest_in_plane_bond_and_face_shortest_repeat_degrees": 0.0, "k_mesh": [5, 3, 1], "electron_barrier_with_HSE06_edges_eV": 2.51, "ceramic_HSE06_gap_on_its_mesh_eV": 5.66, "barrier_range_over_the_middle_atoms_eV": 0.53, "barrier_definition": "The bulk's HSE06 conduction edge, lined up on the electrostatic potential at the slab's middle atoms, less the slab's r²SCAN+rVV10 Fermi level. The range is the span of those atoms' line-ups. That span is between single sites of a thin, relaxed slab, and isn't the mean's error. In 173 test designs the innermost atoms alone moved the mean by at most about 0.25 eV.", "bulk_HSE06_and_r2SCAN_edges_seconds_on_16_CPUs": 69, "crystals": ["CaZrO₃ is indexed in Pnma, with a = 5.755 Å, b = 7.991 Å, c = 5.565 Å, as DFT relaxed it. It started from the Crystallography Open Database's entry 1532747, which PET-MAD relaxed first."], "structure_relaxed_by_PET_MAD": {"cell_angstrom": [[5.755, 0.0, 0.0], [0.0, 7.991, 0.0], [0.0, 0.0, 28.565]], "elements": ["O", "O", "O", "Ca", "Zr", "Zr", "Ca", "O", "O", "O", "O", "O", "O", "Ca", "Zr", "Zr", "Ca", "O", "O", "O", "O", "O", "O", "Ca", "Zr", "Zr", "Ca", "O", "O", "O", "O", "O", "O", "Ca", "Zr", "Zr", "Ca", "O", "O", "O", "Ir", "Ir", "Ir", "Ir", "Ir", "Ir", "Ir", "Ir", "Ir", "Ir", "Ir", "Ir", "Ir", "Ir", "Ir", "Ir", "Ir", "Ir", "Ir", "Ir", "Ir", "Ir", "Ir", "Ir"], "positions_angstrom": [[4.909, 3.932, 5.5], [4.909, 0.064, 5.5], [2.657, 5.993, 5.687], [0.242, 1.998, 6.229], [3.162, 7.918, 6.335], [3.162, 4.067, 6.335], [0.3, 5.993, 6.01], [2.628, 1.997, 6.313], [1.221, 4.354, 7.431], [1.222, 7.632, 7.431], [3.927, 4.357, 8.133], [3.927, 7.628, 8.133], [5.479, 1.998, 8.465], [2.573, 5.993, 9.084], [0.063, 0.003, 9.065], [0.062, 3.992, 9.065], [3.201, 1.997, 9.221], [0.223, 5.993, 9.666], [1.729, 3.535, 10.206], [1.729, 0.461, 10.206], [4.602, 3.513, 10.78], [4.604, 0.482, 10.78], [3.134, 5.994, 11.329], [0.289, 1.999, 11.822], [2.921, 0.009, 11.912], [2.92, 3.988, 11.912], [5.502, 5.996, 11.951], [2.622, 1.998, 12.494], [1.151, 4.461, 12.999], [1.153, 7.529, 13.0], [4.152, 4.354, 13.544], [4.154, 7.632, 13.543], [5.589, 1.998, 14.158], [3.01, 5.994, 14.738], [0.136, 8.012, 14.728], [0.135, 3.977, 14.729], [3.259, 2.001, 14.726], [5.505, 5.995, 15.311], [2.052, 3.82, 15.415], [2.052, 0.178, 15.415], [7.82, 11.378, 17.393], [7.821, 8.604, 17.394], [7.859, 13.987, 17.611], [10.705, 11.282, 17.428], [10.707, 8.699, 17.428], [10.746, 13.986, 17.342], [9.344, 12.652, 19.254], [9.172, 9.993, 19.239], [9.347, 7.332, 19.252], [6.353, 12.642, 19.282], [6.457, 9.992, 19.237], [6.352, 7.343, 19.284], [7.832, 11.325, 21.148], [7.832, 8.662, 21.148], [7.832, 13.989, 21.148], [10.71, 11.325, 21.148], [10.71, 8.662, 21.148], [10.71, 13.989, 21.148], [9.271, 12.657, 23.065], [9.271, 9.993, 23.065], [9.271, 7.33, 23.065], [6.393, 12.657, 23.065], [6.393, 9.993, 23.065], [6.393, 7.33, 23.065]]}, "structure_relaxed_by_DFT": {"cell_angstrom": [[5.755, 0.0, 0.0], [0.0, 7.991, 0.0], [0.0, 0.0, 28.565]], "elements": ["O", "O", "O", "Ca", "Zr", "Zr", "Ca", "O", "O", "O", "O", "O", "O", "Ca", "Zr", "Zr", "Ca", "O", "O", "O", "O", "O", "O", "Ca", "Zr", "Zr", "Ca", "O", "O", "O", "O", "O", "O", "Ca", "Zr", "Zr", "Ca", "O", "O", "O", "Ir", "Ir", "Ir", "Ir", "Ir", "Ir", "Ir", "Ir", "Ir", "Ir", "Ir", "Ir", "Ir", "Ir", "Ir", "Ir", "Ir", "Ir", "Ir", "Ir", "Ir", "Ir", "Ir", "Ir"], "positions_angstrom": [[4.909, 3.932, 5.5], [4.909, 0.064, 5.5], [2.657, 5.993, 5.687], [0.242, 1.998, 6.229], [3.162, 7.918, 6.335], [3.162, 4.067, 6.335], [0.3, 5.993, 6.01], [2.628, 1.997, 6.313], [1.221, 4.354, 7.431], [1.222, 7.632, 7.431], [3.927, 4.357, 8.133], [3.927, 7.628, 8.133], [5.479, 1.998, 8.465], [2.573, 5.993, 9.084], [0.063, 0.003, 9.065], [0.062, 3.992, 9.065], [3.201, 1.997, 9.221], [0.223, 5.993, 9.666], [1.729, 3.535, 10.206], [1.729, 0.461, 10.206], [4.609, 3.514, 10.78], [4.609, 0.482, 10.78], [3.136, 5.993, 11.324], [0.3, 1.998, 11.801], [2.92, 0.006, 11.897], [2.92, 3.989, 11.897], [5.498, 5.993, 11.952], [2.626, 1.998, 12.476], [1.164, 4.474, 12.99], [1.164, 7.511, 12.991], [4.143, 4.362, 13.543], [4.143, 7.624, 13.543], [5.586, 1.998, 14.126], [2.952, 5.993, 14.702], [0.131, 8.016, 14.697], [0.131, 3.97, 14.697], [3.264, 1.998, 14.678], [5.568, 5.993, 15.282], [2.052, 3.788, 15.382], [2.052, 0.207, 15.383], [7.841, 11.374, 17.349], [7.841, 8.605, 17.349], [7.875, 13.985, 17.574], [10.712, 11.291, 17.41], [10.712, 8.688, 17.41], [10.73, 13.985, 17.303], [9.359, 12.652, 19.199], [9.181, 9.99, 19.186], [9.359, 7.327, 19.199], [6.363, 12.643, 19.215], [6.474, 9.989, 19.17], [6.362, 7.336, 19.215], [7.841, 11.321, 21.097], [7.841, 8.658, 21.097], [7.841, 13.985, 21.097], [10.718, 11.321, 21.097], [10.718, 8.658, 21.097], [10.718, 13.985, 21.097], [9.279, 12.653, 23.014], [9.279, 9.99, 23.014], [9.279, 7.326, 23.014], [6.402, 12.653, 23.014], [6.402, 9.99, 23.014], [6.402, 7.326, 23.014]]}, "run_times": ["search of a film's placings with PET-MAD (64 atoms): 45 s on 16 vCPUs (AMD EPYC).", "r²SCAN+rVV10 relaxation of a slab, 5 runs (24 to 64 atoms): 33 to 570 s each on 16 vCPUs (AMD EPYC, Intel Xeon).", "r²SCAN+rVV10 levels of a slab (64 atoms): 66 s on 16 vCPUs (AMD EPYC)."]}